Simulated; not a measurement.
{"formula": "Ca2EuRuO6", "space_group": "Pc", "property": "band gap", "method": {"name": "HSE06, without phonons or spin–orbit coupling", "program": "dft", "known_error": "In our one test on a magnet of a 4d or 5d metal HSE06's gap was about 2 eV wider than the measured one, and in 44 magnetic insulators of 3d metals it missed by 0.7 eV on average."}, "notes": ["Whether the gap is direct is judged in the zone of the magnetic cell, which is twice as large as the crystal's primitive cell and folds its bands.", "HSE06 with spin–orbit coupling isn't set up here for magnets.", "Spin–orbit coupling, which is left out, splits a partly filled f shell, and may change this gap markedly.", "The remaining notes are on the crystal's structure and ground state.", "r²SCAN puts Eu's filled 4f levels too high, which narrows the gap of a compound of divalent Eu or closes it, and its volume can be 5% too small. It also binds trivalent Eu too weakly, by about 0.6 eV for each Eu atom beyond its usual error, in our test against measurement.", "r²SCAN can choose the wrong magnetic order, or give one to a crystal that really has none."], "caution": "Some of these results are doubtful; see the notes after them.", "values": {"band_gap_eV": 2.48, "gap_type": "indirect, but nearly direct", "least_direct_gap_eV": 2.5, "band_gap_with_spin_orbit_eV": null}, "structure": {"cell": {"a": 5.521, "b": 5.844, "c": 9.726, "beta": 124.91}, "sites": [["Ca", "2a", 0, 0.19, 0], ["Ca", "2a", 0.2637, 0.2452, 0.7455], ["Eu", "2a", 0.5224, 0.3136, 0.4853], ["Ru", "2a", 0.766, 0.248, 0.2461], ["O", "2a", 0.0037, 0.4278, 0.1977], ["O", "2a", 0.1142, 0.193, 0.4748], ["O", "2a", 0.4217, 0.3063, 0.0198], ["O", "2a", 0.5316, 0.0732, 0.3012], ["O", "2a", 0.6634, 0.4765, 0.8195], ["O", "2a", 0.8589, 0.0322, 0.6746]], "relaxed_in": "r²SCAN", "starting_structure": "a guess, made by putting other elements into another crystal's structure, and relaxing or resizing it with learned potentials"}, "ground_state": {"method": "r²SCAN", "program": "dft", "energy_above_hull_meV_per_atom": 2, "band_gap_eV": 0.25, "magnetic_order": "antiferromagnetic"}, "notes_on_the_results": {"notes": ["HSE06 can hold up moments and open a false gap in a compound of a 4d or 5d metal that is really a metal, as many ruthenates and molybdates are.", "The remaining notes are on the crystal's structure and ground state.", "Its Eu has a moment of about 6 μB, which marks it as trivalent, or nearly so. The real trivalent ion has no moment in its ground state, since its orbital moment, which is left out here, cancels its spin. r²SCAN also puts its one empty majority-spin 4f level at or just above the Fermi level, which closes any real gap or makes it far too narrow.", "The ground state leaves out spin–orbit coupling, which is strong on Ru, and can change or remove the moments, and with them the order and any gap."]}, "run_times": {"this_property": ["HSE06 single point with band energies (40 atoms, 18 k-points, bands at 7 k-points, spin-polarised): 2.2 min on 32 vCPUs (Intel Xeon)."]}}